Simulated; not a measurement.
{"formula": "SrAl2Si2", "space_group": "Pnma", "property": "optical response and colour of a metal", "method": {"name": "r²SCAN", "program": "dft", "known_error": "In our tests on 21 metals, its reflectance near 633 nm missed the measured one by 4 percentage points in the median, but by 19 to 28 in copper, TiN and AuAl₂, and in an earlier test by 38 in VN."}, "notes": ["The spectrum is that of independent particles, without local fields or spin–orbit coupling. The free electrons' damping isn't calculated, but taken as 0.1 eV. The transitions between bands are smeared by 0.1 eV, and their lifetimes, which would smooth peaks and dips, are left out.", "A reflectance is a flat surface's at normal incidence, and the colour is that of its mirror reflection in daylight. They and ε are means over polarisations. The film is free-standing and has that mean ε, and the sunlight is AM1.5G. The sphere is far smaller than the wavelength, and a value for a range is a mean over photon energy."], "caution": "Some of these results are doubtful; see the notes after them.", "values": {"unscreened_plasma_energy_of_free_electrons_eV": null, "polarisation_of_plasmon_and_onset": "none, as they are those of the mean ε", "lowest_plasmon_eV": null, "interband_onset_eV": null, "reflectance_percent": {"450 nm": 57, "550 nm": 52, "633 nm": 51, "650 nm": 51}, "permittivity_at_633_nm": {"ε1": 27, "ε2": 19}, "interband_ε2": {"0.5 eV": 2.4, "0.75 eV": 1.7, "1 eV": 2.2, "1.25 eV": 3.2, "1.5 eV": 5.5, "2 eV": 20, "3 eV": 29, "5 eV": 7.5}, "colour_CIELAB": {"L*": 77, "a*": 1, "b*": -4, "C*": 4}, "sunlight_absorbed_by_an_opaque_piece_percent": 53, "daylight_through_a_10_nm_film_percent": 16, "width_of_hyperbolic_range_eV": 0.0, "absorption_of_a_small_sphere_in_water_um2_per_um3": {"400 to 700 nm": 6.1, "700 to 1350 nm": 0.88}, "mean_interband_ε2_from_800_to_2500_nm": 2.8}, "structure": {"cell": {"a": 10.018, "b": 4.133, "c": 10.744}, "sites": [["Sr", "4c", 0.2498, 0.25, 0.1801], ["Al", "4c", 0.404, 0.25, 0.453], ["Al", "4c", 0.4564, 0.25, 0.8877], ["Si", "4c", 0.0219, 0.25, 0.8376], ["Si", "4c", 0.1543, 0.25, 0.4636]], "relaxed_in": "r²SCAN", "starting_structure": "a guess, made by putting other elements into another crystal's structure, and relaxing or resizing it with learned potentials"}, "ground_state": {"method": "r²SCAN", "program": "dft", "energy_above_hull_meV_per_atom": 31, "magnetic_order": "none"}, "notes_on_the_results": {"notes": ["In this method it is a semimetal, whose few free carriers depend on how the Fermi level is smeared. Their plasma energy comes out about 0.9 eV (0.7 along a, 1.3 along b and 0.5 along c), which is too rough to count as a value, and the plasmon gets none either.", "Up to 8 eV, the mean ε₂ of the transitions between bands has a local peak of 29 at 2.8 eV. It is already over 1 at 0.3 eV, the lowest energy that is looked at, so no onset is given.", "At 633 nm, depending on the polarisation, it reflects 51% along a, 46% along b and 56% along c, a contrast of 9 points by the unrounded values.", "The absorption of a small sphere of it in water has no strong, clear peak between 0.5 and 5 eV, but rises to 58 μm² per μm³ by 5 eV. The sphere's plasmon needs ε₁ near −3.5 and a small ε₂.", "From 2.98 eV to 3.48 eV, ε₁ is negative for one polarisation and positive for another, and that is the widest of several such stretches. But to count as hyperbolic it has to be larger in size than ε₂ in both, and no such range is 0.05 eV wide. Within that stretch it comes nearest at 3.08 eV, where ε is −0.85 + 25i along a, 4.7 + 32i along b and −3.5 + 26i along c.", "The remaining notes are on the crystal's structure and ground state.", "The crystal lies 31 meV per atom above another structure of this formula, one from the Materials Project in space group P-3m1.", "The ground state's bands, in r²SCAN, touch or overlap only slightly, and that functional can close a real gap."]}, "run_times": {"this_property": ["r²SCAN single point with independent-particle optics (20 atoms, 144 k-points, 72-point k-mesh for the optics, 194 bands, k·p interpolation between the k-points): 56 s on 16 vCPUs (AMD EPYC)."]}}